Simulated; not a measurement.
{"formula": "V2Cr2C3", "space_group": "C2/m", "property": "magnetic moments under pressure", "method": {"name": "r²SCAN, from cells of slightly less and more volume with the shape and atoms relaxed, at 0 K", "program": "dft", "known_error": "In our tests of r²SCAN on three strongly magnetic metals, the net moment's fall with pressure was within 12% of the measured one in two of them, but three times too small in YFe₂, and in 29 crystals whose d ln m/d ln V was 1 or more, another meta-GGA found no magnetic order in half, and typically differed by a factor of two in the rest."}, "notes": ["The remaining notes are on the crystal's structure and ground state.", "r²SCAN puts the magnetic metals Cr, Fe and Co too low in energy beside many of their compounds, so one that has been made can seem unstable, most of all where that element is among its competing phases.", "r²SCAN can give a metal moments that are too large, or that the real one lacks, and can choose the wrong order."], "values": {"log_moment_slope_with_log_volume": 2.33, "hydrostatic_bulk_modulus_GPa": 197}, "structure": {"cell": {"a": 9.63, "b": 2.913, "c": 5.001, "beta": 101.41}, "sites": [["V", "4i", 0.3754, 0, 0.1123], ["Cr", "4i", 0.1389, 0, 0.3634], ["C", "2a", 0, 0, 0], ["C", "4i", 0.2479, 0, 0.7474]], "relaxed_in": "r²SCAN", "starting_structure": "a calculated one from the Alexandria database"}, "ground_state": {"method": "r²SCAN", "program": "dft", "energy_above_hull_meV_per_atom": 37, "magnetic_order": "antiferromagnetic"}, "notes_on_the_results": {"notes": ["With 2% less and more volume (steps of 0.02 in ln V), and the shape and atoms relaxed, in the same magnetic order, the pressure changes by +4.11 and −3.76 GPa, which is a bulk modulus of 197 GPa. Each 1% of volume changes a by 0.35%, b by 0.32% and c by 0.36%, and the angles too.", "The integral of the spin density's size, which is 0.58 μB per atom, changes by −4.75% when squeezed and by +4.56% when stretched, so d ln m/d ln V is 2.33."]}, "run_times": {"this_property": ["r²SCAN relaxation in a fixed cell, 7 runs (7 atoms, 1,280 k-points, spin-polarised): from 27 s (3 steps) to 68 s (5 steps) on 16 vCPUs (AMD EPYC), summing to 5.2 min."]}}